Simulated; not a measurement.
{"formula": "InGaO3", "space_group": "P6_3/mmc", "property": "point defect", "of": {"defect": "Ga vacancy"}, "method": {"name": "r²SCAN supercell at one k-point, searched from several starting structures in PBEsol, corrected for its size, and set against HSE06's band edges, with the energies of the states that are stable or nearly so from a larger supercell of 190 atoms", "program": "VASP 6.6.1, with our DFT code for the band edges and the permittivity, and pydefect 0.10.1 for the correction", "known_error": "This sort of defect wasn't checked systematically, but donors' levels deeper than 0.1 eV were 0.4 eV from measured ones on average, and anion vacancies' 0.6 eV; formation energies were 0.5 eV off for Schottky and Frenkel pairs, nearly all in halides, and a like calculation of neutral oxygen vacancies was 0.8 eV off; those tests had no larger supercell."}, "notes": ["Charges from +3 to −3 were calculated, in a supercell of 90 atoms whose images lie 10.0 Å apart. There, at one mean-value k-point, away from Γ, VASP relaxed 50 defect structures with PBEsol, and then, with r²SCAN, the best at each charge that the defect held. A relaxation stops, often at its first step in the second functional, once it is predicted to gain under 4 meV more in the first or 8 meV in the second, and that gain is counted. One that runs out of steps may have up to 50 meV left. The size correction (after Kumagai and Oba) uses a static permittivity of 9.6 to 16.1 by axis.", "O₂ is taken as no richer than at 1000 K and 1 bar, and all else is at 0 K.", "The remaining notes are on the crystal's structure and ground state.", "The gap of an oxide of Zn, Cd, In or tetravalent Sn in r²SCAN is often half the real one."], "caution": "Some of these results are doubtful; see the notes after them.", "values": {"host_band_gap_eV": 3.28, "stable_charges": [3, 2, 1, 0, -1, -2, -3], "transition_levels": [{"charges": "+3/+2", "above_valence_band_eV": 0.76, "below_conduction_band_eV": 2.52}, {"charges": "+2/+1", "above_valence_band_eV": 0.78, "below_conduction_band_eV": 2.5}, {"charges": "+1/0", "above_valence_band_eV": 1.6, "below_conduction_band_eV": 1.68}, {"charges": "0/-1", "above_valence_band_eV": 1.64, "below_conduction_band_eV": 1.64}, {"charges": "-1/-2", "above_valence_band_eV": 1.87, "below_conduction_band_eV": 1.41}, {"charges": "-2/-3", "above_valence_band_eV": 2.26, "below_conduction_band_eV": 1.02}], "formation_energy_with_fermi_level_at_valence_band_top_eV": {"+3": 3.28, "+2": 4.04, "+1": 4.82, "0": 6.41, "-1": 8.05, "-2": 9.92, "-3": 12.19}, "formation_energy_with_fermi_level_in_mid_gap_eV": 6.41, "growth_for_these_energies": {"favours_the_defect": "most", "chemical_potentials_from_elements_at_0_K_eV": {"Ga": -3.58}, "in_equilibrium_with": ["O₂ gas at 1000 K and 1 bar", "solid In₂O₃ from the Materials Project"]}, "opposite_growth": {"chemical_potentials_from_elements_at_0_K_eV": {"Ga": -0.59}, "in_equilibrium_with": ["solid Ga₂O₃ from the Materials Project", "solid InO from Alexandria"], "adds_to_formation_energy_eV": 2.99}, "unpaired_electrons": {"+3": 2, "+2": null, "+1": 0, "0": 1, "-1": null, "-2": 1, "-3": 0}, "capture_of_a_carrier": {"charge_before": -1, "captures": "hole", "zero_phonon_line_eV": 1.64, "relaxation_energy_eV": 0.9, "mean_phonon_energy_meV": 19, "huang_rhys_factor": 47.2, "classical_barrier_to_nonradiative_capture_eV": 0.15, "emission_peak_if_radiative_eV": 0.74, "emission_width_at_300_K_eV": 0.52}}, "structure": {"cell": {"a": 3.321, "c": 12.045}, "sites": [["In", "2a", 0, 0, 0], ["Ga", "2c", "1/3", "2/3", 0.25], ["O", "2b", 0, 0, 0.25], ["O", "4f", "1/3", "2/3", 0.0875]], "relaxed_in": "r²SCAN", "starting_structure": "a measured one from the Crystallography Open Database"}, "ground_state": {"method": "r²SCAN", "program": "our DFT code", "energy_above_hull_meV_per_atom": 0, "magnetic_order": "none"}, "notes_on_the_results": {"notes": ["Aligned by the mean electrostatic potential, HSE06's valence-band top lies 0.80 eV below r²SCAN's, and its conduction-band bottom 0.25 eV above r²SCAN's, whose gap is 2.22 eV with the supercell's settings. Unless it is said below, a deep level stays put while those edges move, so its depth changes by that edge's shift.", "With r²SCAN, VASP also relaxed the states that are stable or nearly so in a larger supercell, of 190 atoms whose images lie 13.8 Å apart, and corrected them likewise. That changed their energies by 0.00 eV at +3, +0.06 eV at +2, +0.01 eV at +1, +0.11 eV at 0, 0.00 eV at −1, −0.06 eV at −2 and −0.17 eV at −3. The results include those changes, while the structures, the relaxation that follows a capture and any other state's energy are the first cell's. Counting from the valence-band top, the first cell alone gave (+3/+2) at 0.70 eV; (+2/+1) at 0.83 eV; (+1/0) at 1.50 eV; (0/−1) at 1.75 eV; (−1/−2) at 1.93 eV; (−2/−3) at 2.37 eV. A still larger cell might move (0/−1), (−2/−3) and the formation energy by up to as much again, either way.", "At a charge of −3, its 5 nearest O (at first 1.92 to 1.96 Å away) move about 0.15 Å outwards. At a charge of −2, with one unpaired electron and 40% of the atoms' spin on one O, its 5 nearest O (at first 1.92 to 1.96 Å away) move about 0.2 Å outwards. At a charge of −1, with two unpaired electrons and 71% of the atoms' spin on three O, its 5 nearest O (at first 1.92 to 1.96 Å away) move about 0.15 Å outwards. At a charge of 0, with one unpaired electron and 71% of the atoms' spin on two O, one O atom nearby moves 1.2 Å, and then has 1 O at 1.37 Å. At a charge of +1, one O atom nearby moves 1.9 Å, into the empty site, and then has 2 O at 1.45 Å.", "At a charge of −1 the defect can capture a hole from the valence-band top, which frees 1.64 eV. The atoms then move, by 9.7 amu^½ Å in mass-weighted distance, and give 0.90 eV to phonons, so the emission peaks at 0.74 eV. Of that relaxation, 0.21 eV is the correction for the cell's size, mostly for the ions' polarisation beyond it. The motion and its forces are only those within the cell. By the forces that set off that motion, the phonons' mean energy is 19 meV, and so the Huang–Rhys factor is 47. That makes the band 0.31 eV wide at half its height in the cold, and 0.52 eV at 300 K. The two states' parabolas cross 0.15 eV up, which is the classical barrier to capture without light. Any error in HSE06's gap passes into these energies. Stiff modes rule the phonons' mean energy, so the Huang–Rhys factor is a lower bound. The hole is taken from its band's edge, though by this method it first traps itself in this crystal, by 0.58 eV, which would lower the zero-phonon line by as much. In our tests in GaN, this method's emission peaks were 0.15 to 0.9 eV too low.", "At a charge of −1 or above, the vacancy's holes can bond the anions around it in many ways. So further starting structures brought those anions together, or moved one towards the empty site. The most promising new structures, if any, were also relaxed in r²SCAN, and count where it finds them clearly lower. A still lower one isn't ruled out. The spin isn't settled, since in the first supercell, with three unpaired electrons the charge of +2 lies only about 0.10 eV higher than with one; and with no unpaired electrons the charge of −1 lies only about 0.06 eV higher than with two. Not every starting structure settled in the search for a distortion that traps a hole at a charge of −3, so a lower state at a charge of −2 may have been missed.", "These further numbers aren't settled. At a charge of −2 the search for a trapped hole found one that is bound by 2.47 eV, but without the hole that structure relaxes in PBEsol to 0.52 eV below the counted one at −3. The distortion that traps the hole costs 0.64 eV, so that its light would peak at 0.17 eV.", "The size correction reaches 2.1 eV in the first supercell, so the energy at a charge of −3 is less sure. The level (+3/+2) lies inside r²SCAN's own valence band, and would leave the gap if it moved with that edge to HSE06's. The level (+2/+1) lies inside r²SCAN's own valence band, and would leave the gap if it moved with that edge to HSE06's. The charges +2, 0 and −1 are stable by 0.12 eV at most, which is within this method's error, so they may not all be stable. Its structure at a charge of +3 and +2 isn't described here, and may differ by bonds that are broken or made. Each charge's spin was chosen at a k-point that splits degenerate levels, and in PBEsol unless another came close there, so a higher one may be the true one. Only the nearest neighbours are listed, so longer bonds may be left out. HSE06 often makes so wide a gap too narrow, by a few tenths of an eV or, in the widest, by over 2 eV, so levels may lie further from one edge or both than is given, and one just inside the true gap may be missed. The edges' error also passes into the formation energies of charged states, and of those with a shallow or localised carrier."]}, "run_times": {"this_property": ["Our DFT code, r²SCAN single point (10 atoms, 98 k-points): 6 s on 4 vCPUs (Intel Xeon Platinum 8259CL).", "Our DFT code, HSE06 single point with band energies (10 atoms, 98 k-points, bands at 5 k-points): 22 s on 16 vCPUs (AMD EPYC).", "Our DFT code, r²SCAN single point with band energies (10 atoms, 243 k-points, bands at 4 k-points): 4 s on 4 vCPUs (AMD EPYC 9R05).", "Our DFT code, r²SCAN DFPT Γ-point phonons, permittivity and Born charges with their ground state (10 atoms, 192 k-points, further k-points of its own for the field's response): 4 s on one H100 GPU.", "pydefect, finite-size charge corrections, 70 runs: 2 to 5 s each on 4 vCPUs, summing to 2.9 min.", "Its runs, timed or not, include those on the perfect crystal, and any on an element, but not those behind its hull of competing phases."]}}